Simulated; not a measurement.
{"formula": "NbSiSb", "space_group": "P4/nmm", "property": "electric field gradients and quadrupole couplings", "method": {"name": "r²SCAN", "program": "dft", "known_error": "In our tests on 74 crystals, 83 quadrupole couplings of various elements lay typically 10% from the measured ones, and within 25% four times in five, though small ones can be far off."}, "notes": ["The gradients are for atoms at rest. Vzz is the tensor's principal value of largest size. A coupling is the size of eQVzz/h, for the isotope's tabulated quadrupole moment Q (Stone, IAEA, INDC(NDS)-0833, 2021).", "Spin–orbit coupling is left out, which can move the gradients at and beside Sb. In our tests it moved some heavy elements' by next to nothing, and Bi's in Bi₂Se₃ by over half."], "caution": "Some of these results are doubtful; see the notes after them.", "values": {"sites": {"Nb": {"Vzz_1e21_V_per_m2": -5.82, "asymmetry": 0.0, "isotope": "93Nb", "quadrupole_coupling_size_MHz": 45.0, "highest_NQR_line_MHz": 7.51}, "Si": {"Vzz_1e21_V_per_m2": -4.92, "asymmetry": 0.0}, "Sb": {"Vzz_1e21_V_per_m2": 8.92, "asymmetry": 0.0, "Vzz_axis": "along c (towards a neighbouring Nb)", "isotope": "121Sb", "quadrupole_coupling_size_MHz": 117, "highest_NQR_line_MHz": 35.2}}}, "structure": {"origin_choice": 2, "cell": {"a": 3.655, "c": 8.214}, "sites": [["Nb", "2c", 0.25, 0.25, 0.2391], ["Si", "2a", 0.75, 0.25, 0], ["Sb", "2c", 0.25, 0.25, 0.6164]], "relaxed_in": "r²SCAN", "starting_structure": "a calculated one from the Materials Cloud three-dimensional crystals database, as copied in the data set Massive Atomic Diversity"}, "ground_state": {"method": "r²SCAN", "program": "dft", "energy_above_hull_meV_per_atom": 0, "magnetic_order": "none"}, "notes_on_the_results": {"notes": ["By Löwdin's projections, Sb's p orbital along the axis of Vzz holds 1.08 electrons, and the two across it 1.12 each on average. These counts move charge from anions to cations, so they compare only between sites with like neighbours, and to about 0.03 electron. So small an imbalance says little about the gradient.", "At Nb and Si, a coarser mesh of k-points may change the gradient by up to a quarter, or by 0.04 × 10²¹ V/m² where it is small."]}, "run_times": {"this_property": ["r²SCAN single point with electric field gradients (6 atoms, 3,388 k-points): 6 s on 16 vCPUs (Intel Xeon).", "r²SCAN single point with electric field gradients (6 atoms, 1,620 k-points): 7 s on 4 vCPUs (AMD EPYC).", "r²SCAN single point (6 atoms, 768 k-points): 9 s on 4 vCPUs (Intel Xeon).", "Together these used 2.7 vCPU-minutes."]}}